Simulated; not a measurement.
{"formula": "Li2LaPuSe4", "space_group": "P2/m", "property": "magnetic ground state among collinear orders", "method": {"name": "r²SCAN+rVV10", "program": "dft", "known_error": "On compounds of Ce, Yb and the actinides in our tests, it told rightly whether a magnet has a net moment or is an antiferromagnet in 29 of 41, and gave moments to 30 of 43 that have no magnetic order."}, "notes": ["The moments are spins alone, and a site's is that within a sphere whose radius is about 0.4 of its atom's shortest bond.", "A label such as Se2 counts that element's sites, in the structure's order.", "The values with spin–orbit coupling rest on a further run, with no atom moved and the spins started along c. All the others leave it out. A small change in an actinide's spin doesn't show that the coupling matters little.", "A partly filled 5f shell has several states in r²SCAN, and a calculation can end in one that is up to 0.1 eV per atom above the lowest, with another gap and another ranking of the magnetic orders.", "The moments on plutonium are the spins alone, without the orbital moment, which opposes the spin and is usually as large or larger. The real moments on plutonium, and their order, may be quite different, or they may vanish. With five 5f electrons plutonium's real moment is about 1 μB at most, and with six it is zero, so a larger spin here doesn't mean a larger real moment.", "r²SCAN puts the filled 5f levels of plutonium too high and the empty ones too low, so the real gap may be much wider than r²SCAN's.", "With spin–orbit coupling a gap in r²SCAN+rVV10 is usually too narrow, so it needn't be nearer the real one than the gap without."], "caution": "Some of these results are doubtful; see the notes after them.", "structure": {"cell": {"a": 6.87, "b": 4.214, "c": 7.325, "beta": 110.67}, "sites": [["Li", "1a", 0, 0, 0], ["Li", "1f", 0, 0.5, 0.5], ["La", "1e", 0.5, 0.5, 0], ["Pu", "1g", 0.5, 0, 0.5], ["Se", "2m", 0.2386, 0, 0.7407], ["Se", "2n", 0.2423, 0.5, 0.2538]], "relaxed_in": "r²SCAN+rVV10", "starting_structure": "a calculated one from the Alexandria database"}, "values": {"magnetic_order": "antiferromagnetic", "kind_of_order_is_decided_in_this_method": false, "net_moment_μB_per_formula_unit": 0.0, "site_moments_μB": {"Pu": [4.82, -4.82], "Se2": [0.04, -0.04]}, "with_spin_orbit": {"sizes_of_spin_moments_μB": {"Pu": 4.64}}, "without_it_on_the_same_k_points": {"sizes_of_spin_moments_μB": {"Pu": 4.82}}, "list_of_orders": [{"order": "the ground state's order (spins opposed in none of the Pu–Pu pairs at 4.21 Å, all at 6.87 Å and all at 7.33 Å)", "energy_meV_per_magnetic_atom": -0.9}, {"order": "parallel spins", "energy_meV_per_magnetic_atom": 0}, {"order": "spins opposed in none of the Pu–Pu pairs at 4.21 Å, none at 6.87 Å and all at 7.33 Å", "energy_meV_per_magnetic_atom": 0.4}, {"order": "spins opposed in all of the Pu–Pu pairs at 4.21 Å, none at 6.87 Å and none at 7.33 Å", "energy_meV_per_magnetic_atom": 10.5}]}, "ground_state": {"method": "r²SCAN+rVV10", "program": "dft", "energy_above_hull_meV_per_atom": 28}, "notes_on_the_results": {"notes": ["By their coarse meshes of k-points, the list's energies can be several meV off.", "The magnetic order is undecided, since the lowest states are too close to rank with confidence. One of them has a net moment of 5.0 μB per formula unit, and the values are for another. Spins are parallel out to 4.21 Å, and opposed in all of the Pu–Pu pairs at 6.87 Å and in all at 7.33 Å. The spins form alternating (1 0 −1) layers, 5.8 Å apart.", "This is the lowest state found from nine collinear starts. The list's distances and energies, per Pu, are from rougher runs with fewer k-points, on the structure relaxed from parallel spins. With the full k-points, and relaxed only where that promised a gain, this state lies 0.7 meV per Pu below parallel spins. Relaxing this order promised next to no gain, so its structure is the one to which the parallel start relaxed. The gap depends on the order: in r²SCAN+rVV10 and on the same k-points, another state, with a net moment of 5.0 μB per formula unit, has a gap that is 0.18 eV narrower. The list leaves out further states, from +11.0 up."]}}